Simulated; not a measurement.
{"formula": "NaMnVO4", "space_group": "Pnma", "property": "Bader charges", "method": {"name": "r²SCAN+U (U = 1.7 eV on Mn and 1 eV on V), with Bader's analysis of the density", "program": "our DFT code", "known_error": "In our tests on over 100 crystals, our DFT code's and VASP's mean charges of an element differed by 0.01 e in the median, and by about 0.3 e at most, in perchlorates, where our DFT code's match a calculation with all the electrons."}, "notes": ["Sites are numbered by element in the order of the structure's list, and are given only where an element's atoms differ by 0.05 e or more.", "A Bader charge is not an oxidation state: in a salt it's usually smaller, and in an alloy it also counts how the atoms share the space.", "Our own script averages the atoms' charges, and gives any maximum of the density on a bond between two like atoms of a non-metal or metalloid to those atoms.", "The remaining notes are on the crystal's structure and ground state.", "In our tests on oxides of divalent Mn or Ni, the gap in r²SCAN with a U was mostly too narrow, by up to 1.8 eV.", "r²SCAN+U can choose the wrong magnetic order, or give one to a crystal that really has none."], "structure": {"cell": {"a": 9.549, "b": 6.856, "c": 5.29}, "sites": [["Na", "4c", 0.1472, 0.25, 0.4859], ["Mn", "4a", 0, 0, 0], ["V", "4c", 0.3199, 0.25, 0.9801], ["O", "4c", 0.1375, 0.25, 0.9396], ["O", "4c", 0.3774, 0.25, 0.2911], ["O", "8d", 0.1149, 0.5535, 0.3265]], "relaxed_in": "r²SCAN+U (U = 1.7 eV on Mn and 1 eV on V)", "starting_structure": "a measured one from the Crystallography Open Database"}, "values": {"mean_charges_e": {"Na": 0.89, "Mn": 1.61, "V": 2.25, "O": -1.19}, "charges_of_unlike_sites_e": {"O1": -1.24, "O2": -1.2, "O3": -1.15}, "mean_basin_volumes_Å3": {"Na": 8.3, "Mn": 10.2, "V": 7.5, "O": 15.1}}, "ground_state": {"method": "r²SCAN+U", "program": "our DFT code", "energy_above_hull_meV_per_atom": 0, "magnetic_order": "antiferromagnetic"}, "run_times": {"this_property": ["Our DFT code, r²SCAN+U single point with Bader charges (56 atoms, 60 k-points, spin-polarised): 1.9 min on 16 vCPUs (AMD EPYC)."]}}